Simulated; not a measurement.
{"formula": "HgCdS2", "space_group": "R3m", "property": "band gap under pressure", "method": {"name": "r²SCAN+rVV10, from cells of slightly less and more volume with the shape and atoms relaxed, at 0 K", "program": "dft", "known_error": "In our tests of r²SCAN on nine mostly stiff crystals without moments, the gap's dE/d ln V was on average 1.0 eV from the measured one and its dE/dP 7 meV per GPa, though a soft crystal's error per GPa can be many times that."}, "notes": ["The slopes leave out spin–orbit coupling, which can change them."], "caution": "The crystal's structure or ground state is in some doubt; see the notes after the results.", "values": {"gap_slope_with_pressure_meV_per_GPa": 26.6, "gap_slope_with_log_volume_eV": -1.67, "least_direct_gap_slope_with_log_volume_eV": -1.67, "hydrostatic_bulk_modulus_GPa": 62.6}, "structure": {"cell": {"a": 4.156, "c": 20.303}, "sites": [["Hg", "3a", 0, 0, 0], ["Cd", "3a", 0, 0, 0.4991], ["S", "3a", 0, 0, 0.1258], ["S", "3a", 0, 0, 0.624]], "relaxed_in": "r²SCAN+rVV10", "starting_structure": "a calculated one from the Alexandria database"}, "ground_state": {"method": "r²SCAN+rVV10", "program": "dft", "energy_above_hull_meV_per_atom": 25, "band_gap_eV": 0.49, "band_gap_with_spin_orbit_eV": 0.46, "magnetic_order": "none"}, "notes_on_the_results": {"notes": ["With 2% less and more volume (steps of 0.02 in ln V), and the shape and atoms relaxed, the pressure changes by +1.31 and −1.19 GPa, which is a bulk modulus of 62.6 GPa. Each 1% of volume changes a by 0.33% and c by 0.34%.", "The r²SCAN+rVV10 gap changes by +33 meV when squeezed and by −34 meV when stretched, so dE/d ln V is −1.67 eV and dE/dP is 26.6 meV per GPa.", "The gap stays direct, so the least direct gap has nearly the same slope.", "The remaining notes are on the crystal's structure and ground state.", "In r²SCAN+rVV10, a gap as narrow as this crystal's is often half the real one, or less."]}, "run_times": {"this_property": ["r²SCAN+rVV10 relaxation in a fixed cell, 5 runs (4 atoms, 392 k-points): from 11 s (1 step) to 25 s (5 steps) on 4 vCPUs (AMD EPYC), summing to 93 s.", "r²SCAN+rVV10 single point with band energies, 3 runs (4 atoms, 256 k-points, bands at 39 k-points): 12 s each on 4 vCPUs (AMD EPYC), summing to 36 s.", "Together these used 8.6 vCPU-minutes."]}}